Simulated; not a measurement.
{"formula": "Na2Ta4O11", "space_group": "R-3c", "property": "relaxed structure and ground state", "method": {"name": "optB86b-vdW", "program": "VASP 6.6.1", "in_general": "The crystal is relaxed with density functional theory in VASP, a plane-wave PAW code, using optB86b-vdW, a nonlocal van der Waals functional, with spin. DFT starts from a learned potential's guess (PET-MAD or PET-OMat) where that lies near the starting structure, and from the starting structure too where the guess goes far. A few collinear magnetic orders are tried wherever a moment survives, and the relaxation keeps the starting symmetry unless such an order lowers it. All this is at 0 K, for perfectly ordered crystals, without zero-point energy, spin–orbit coupling or a Hubbard U. VASP gives the energies, forces and stresses, and our own optimiser moves the atoms and the cell, with the stress corrected for the finite cutoff."}, "values": {"volume_Å3_per_atom": 12.11, "density_g_per_cm3": 7.63, "formation_energy_eV_per_atom": -2.906, "band_gap_eV": 3.55, "least_direct_gap_eV": 3.63, "magnetic_order": "none"}, "structure": {"cell": {"a": 6.224, "c": 36.823}, "sites": [["Na", "12c", 0, 0, 0.1669], ["Ta", "6b", 0, 0, 0], ["Ta", "18e", 0.3649, 0, 0.25], ["O", "12c", 0, 0, 0.0942], ["O", "18e", 0.7504, 0, 0.25], ["O", "36f", 0.0299, 0.2777, 0.5306]], "relaxed_in": "optB86b-vdW", "starting_structure": "a measured one from the Crystallography Open Database", "before_relaxation": {"space_group": "R-3c", "cell": {"a": 6.198, "c": 36.56}, "sites": [["Na", "12c", 0, 0, 0.1676], ["Ta", "6b", 0, 0, 0], ["Ta", "18e", 0.3661, 0, 0.25], ["O", "12c", 0, 0, 0.0939], ["O", "18e", 0.75, 0, 0.25], ["O", "36f", 0.0327, 0.2723, 0.5309]]}}, "measured": ["Measured at 293 K: a = 6.198 Å and c = 36.560 Å (Revue de Chimie Minerale 22, 817, 1985; COD 1518102). The relaxed volume is 1.6% larger. In the measured cell, the relaxed fractional coordinates put every atom within 0.05 Å of its measured place."], "notes_on_the_results": {"notes": ["Relaxed Na₂Ta₄O₁₁: space group R-3c, 34 atoms in the primitive cell, 12.11 Å³ per atom, 7.63 g/cm³", "Neighbours: Na has 7 O (3 at 2.48, 1 at 2.68 and 3 at 2.69 Å). Ta1 has 6 O at 1.99 Å [TaO₆ octahedron]. Ta2 has 7 O (6 at 1.97 to 2.02 and 1 at 2.40 Å) [TaO₇ pentagonal bipyramid]. O1 has 3 Ta at 2.02 Å and 1 Na at 2.68 Å. O2 has 3 Ta (2 at 2.01 and 1 at 2.40 Å, the nearest two 156° apart). O3 has 2 Ta at 1.97 and 1.99 Å (134° apart) and 2 Na at 2.48 and 2.69 Å. The shortest Ta–Ta distance is 3.44 Å, Na–Na 3.59 Å and Na–Ta 3.59 Å.", "Formation energy: −2.906 eV per atom, from bcc Na (space group Im-3m), bcc Ta (space group Im-3m) and O₂ molecules.", "Magnetism: no moments survive from a start with parallel spins.", "Band gap (optB86b-vdW): 3.55 eV, indirect, from Γ to the zone-boundary point k = (0, 0.5, 1). The least direct gap is 3.63 eV, at the zone-boundary point k = (0, 0.5, 1). Here k is in the reciprocal axes of the conventional cell."]}, "run_times": {"this_calculation": ["The learned potential PET-MAD, first guess at the structure, which DFT may not use (34 atoms): 15 s on 4 vCPUs (AMD EPYC).", "VASP, optB86b-vdW single point, 2 runs (34 atoms): 90 s (16 k-points, spin-polarised, light settings) and 2.2 min (50 k-points) on 32 vCPUs (Intel Xeon).", "The learned potential PET-OMat, finite-difference Hessian to precondition DFT's relaxation (34 atoms): 14 s on 4 vCPUs (Intel Xeon).", "VASP, optB86b-vdW relaxation (34 atoms, 16 k-points, 3 steps): 6.2 min on 32 vCPUs (Intel Xeon).", "VASP, optB86b-vdW single point with band energies (34 atoms, 32 k-points, bands at 72 k-points): 7.8 min on 32 vCPUs (Intel Xeon).", "Together these used 9.5 vCPU-hours."]}}